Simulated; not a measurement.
{"formula": "ScPd8", "space_group": "I4/mmm", "property": "electric field gradients and quadrupole couplings", "method": {"name": "r²SCAN", "program": "our DFT code", "known_error": "In our tests on 74 crystals, 83 quadrupole couplings of various elements lay typically 10% from the measured ones, and within 25% four times in five, though small ones can be far off."}, "notes": ["The gradients are for atoms at rest. Vzz is the tensor's principal value of largest size. A coupling is the size of eQVzz/h, for the isotope's tabulated quadrupole moment Q (Stone, IAEA, INDC(NDS)-0833, 2021). A site's number counts its element's sites in the structure's order."], "caution": "Some of these results are doubtful; see the notes after them.", "values": {"sites": {"Sc": {"Vzz_1e21_V_per_m2": -0.18, "asymmetry": 0.0, "Vzz_axis": "along c", "isotope": "45Sc", "quadrupole_coupling_size_MHz": 0.936, "highest_NQR_line_MHz": 0.201}, "Pd1": {"Vzz_1e21_V_per_m2": -2.52, "asymmetry": 0.13, "isotope": "105Pd", "quadrupole_coupling_size_MHz": 40.2, "highest_NQR_line_MHz": 12.0}, "Pd2": {"Vzz_1e21_V_per_m2": 2.44, "asymmetry": 0.37, "isotope": "105Pd", "quadrupole_coupling_size_MHz": 38.9, "highest_NQR_line_MHz": 11.4}}}, "structure": {"cell": {"a": 8.36, "c": 3.928}, "sites": [["Sc", "2a", 0, 0, 0], ["Pd", "8h", 0.3333, 0.3333, 0], ["Pd", "8i", 0.3326, 0, 0]], "relaxed_in": "r²SCAN", "starting_structure": "a calculated one, made by putting other elements into a structure from the Materials Project or the Crystallography Open Database and relaxing it with the learned potential PET-OMat"}, "ground_state": {"method": "r²SCAN", "program": "our DFT code", "energy_above_hull_meV_per_atom": 0, "magnetic_order": "none"}, "notes_on_the_results": {"notes": ["The gradient at Pd1 and Pd2 is what is left of large parts that cancel. In our repeats of gradients over 0.3 × 10²¹ V/m² that passed our other checks, our DFT code's and VASP's sizes differed by over a quarter at 3 of 36 sites of Pd and 12 of 55 of Pt.", "At Pd1 and Pd2, a coarser mesh of k-points may change the gradient by up to a quarter, or by 0.04 × 10²¹ V/m² where it is small."]}, "run_times": {"this_property": ["Our DFT code, r²SCAN single point with electric field gradients (9 atoms, 3,000 k-points): 18 s on 16 vCPUs (AMD EPYC).", "Our DFT code, r²SCAN single point with electric field gradients (9 atoms, 1,440 k-points): 36 s on 4 vCPUs (AMD EPYC).", "Together these used 7.2 vCPU-minutes."]}}